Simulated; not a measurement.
{"formula": "Ni2Cu3Al3", "space_group": "P-62m", "property": "electric field gradients and quadrupole couplings", "method": {"name": "r²SCAN", "program": "our DFT code", "known_error": "In our tests on 74 crystals, 83 quadrupole couplings of various elements lay typically 10% from the measured ones, and within 25% four times in five, though small ones can be far off."}, "notes": ["The gradients are for atoms at rest. Vzz is the tensor's principal value of largest size. A coupling is the size of eQVzz/h, for the isotope's tabulated quadrupole moment Q (Stone, IAEA, INDC(NDS)-0833, 2021).", "The gradient at Ni is less sure than the known error says. In our repeats of gradients over 0.3 × 10²¹ V/m² that passed our other checks, our DFT code's and VASP's sizes differed by over a quarter at 17 of 48 sites of Ni and 12 of 44 of Ir, against 4% of all others."], "caution": "Some of these results are doubtful; see the notes after them.", "values": {"sites": {"Ni": {"Vzz_1e21_V_per_m2": -0.67, "asymmetry": 0.0, "isotope": "61Ni", "quadrupole_coupling_size_MHz": 2.63, "highest_NQR_line_MHz": 1.32}, "Cu": {"Vzz_1e21_V_per_m2": 2.8, "asymmetry": 0.11, "Vzz_axis": "along c (towards a neighbouring Cu)", "isotope": "63Cu", "quadrupole_coupling_size_MHz": 14.9, "highest_NQR_line_MHz": 7.45}, "Al": {"Vzz_1e21_V_per_m2": 2.32, "asymmetry": 0.61, "isotope": "27Al", "quadrupole_coupling_size_MHz": 8.21, "highest_NQR_line_MHz": 2.32}}}, "structure": {"cell": {"a": 6.512, "c": 2.682}, "sites": [["Ni", "2c", "1/3", "2/3", 0], ["Cu", "3f", 0.2274, 0, 0], ["Al", "3g", 0.5996, 0, 0.5]], "relaxed_in": "r²SCAN", "starting_structure": "a calculated one from the Alexandria database"}, "ground_state": {"method": "r²SCAN", "program": "our DFT code", "energy_above_hull_meV_per_atom": 83, "magnetic_order": "none"}, "notes_on_the_results": {"notes": ["By Löwdin's projections, Cu's d orbitals hold 9.74 electrons, and dxy + dx²−y² − (dxz + dyz)/2 − dz² is −0.03, with z along the axis of Vzz. These counts move charge from anions to cations, so they compare only between sites with like neighbours, and to about 0.03 electron. A positive imbalance makes Vzz more positive, but uneven p orbitals, which aren't counted, often outweigh it.", "At Ni and Al, a coarser mesh of k-points may change the gradient by up to a quarter, or by 0.04 × 10²¹ V/m² where it is small."]}, "run_times": {"this_property": ["Our DFT code, r²SCAN single point with electric field gradients (8 atoms, 5,070 k-points): 40 s on 16 vCPUs (Intel Xeon).", "Our DFT code, r²SCAN single point with electric field gradients (8 atoms, 2,400 k-points): 61 s on 4 vCPUs (Intel Xeon).", "Our DFT code, r²SCAN single point (8 atoms, 1,152 k-points): 48 s on 4 vCPUs (Intel Xeon).", "Together these used 18 vCPU-minutes."]}}